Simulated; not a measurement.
{"formula": "CaAu2Ga2", "space_group": "I4/mmm", "property": "relaxed structure and formation energy", "method": {"name": "r²SCAN", "program": "our DFT code", "known_error": "On alloys and other crystals with few anions or none in our tests, it missed measured formation enthalpies by 0.05 eV per atom and volumes by 1.5% on average. Its competing phases and elements may have used any of our builds. Put on one zero, their energies agreed within 0.13 meV per atom in nine of ten, but about one magnetic run in fifty ended in another state."}, "notes": ["A learned potential took the relaxation's first steps, and DFT finished it. No distortion of lower symmetry was looked for, except any that an order of spins or orbitals brings, so the crystal may be unstable against one.", "The values with spin–orbit coupling rest on a further run, with no atom moved. All the others leave it out. In our tests on six compounds, our DFT code and VASP differed by 0.01 eV per atom on average in the coupling's effect on the formation energy.", "The hull is built from a list of measured and predicted phases of these elements, in the same method. Most of those were relaxed by a learned potential and then loosely by DFT, which in a few left the potential's cell as it was.", "In our tests the cohesive energies of 22 transition metals missed by 0.4 eV per atom on average, and a compound carries its elements' errors in proportion.", "The states at the Fermi level are averaged over about 0.1 eV.", "The formation energy is relative to fcc Ca, fcc Au and α-Ga."], "structure": {"cell": {"a": 4.481, "c": 10.16}, "sites": [["Ca", "2a", 0, 0, 0], ["Au", "4d", 0, 0.5, 0.25], ["Ga", "4e", 0, 0, 0.3775]], "relaxed_in": "r²SCAN", "before_relaxation": {"source": "a calculated one from the Alexandria database", "space_group": "I4/mmm", "cell": {"a": 4.6, "c": 10.02}, "sites": [["Ca", "2a", 0, 0, 0], ["Au", "4d", 0, 0.5, 0.25], ["Ga", "4e", 0, 0, 0.3749]]}}, "values": {"formation_energy_eV_per_atom": -0.574, "energy_above_hull_meV_per_atom": 31, "cohesive_energy_eV_per_atom": 3.5, "band_gap_eV": 0.0, "states_at_fermi_level_per_eV_per_atom": 0.42, "unenhanced_sommerfeld_coefficient_mJ_per_K2_per_mol_of_atoms": 0.99, "density_g_per_cm3": 9.33, "volume_Å3_per_atom": 20.4, "magnetic_order": "none", "formation_energy_with_spin_orbit_eV_per_atom": -0.586, "band_gap_with_spin_orbit_eV": 0.0, "states_at_fermi_level_with_spin_orbit_per_eV_per_atom": 0.41, "dimensions_of_bonding": 3, "is_polar": false, "nearest_neighbours_Å": {"Ga–Ga": 2.49, "Au–Ga": 2.59, "Ca–Au": 3.39}, "neighbours": {"Ca": "8 Au at 3.39 Å and 8 Ga at 3.40 Å", "Au": "4 Ga at 2.59 Å, 4 Au at 3.17 Å and 4 Ca at 3.39 Å [distorted cuboctahedron]", "Ga": "1 Ga at 2.49 Å, 4 Au at 2.59 Å and 4 Ca at 3.40 Å"}, "lowest_mixture_of_other_formulas": [{"formula": "Ca2Au3Ga5", "space_group": "Ibam", "share_of_atoms": 0.667, "formation_energy_eV_per_atom": -0.584, "structure_is_from": "Alexandria"}, {"formula": "CaAu3Ga", "space_group": "Pa-3", "share_of_atoms": 0.333, "formation_energy_eV_per_atom": -0.614, "structure_is_from": "the Materials Project"}], "energy_above_that_mixture_meV_per_atom": 20}, "notes_on_the_results": {"notes": ["The crystal lies 31 meV per atom above another structure of this formula, one built by analogy with a form of SrAu₂Ga₂, in space group P4/nmm. That structure has a formation energy of −0.605 eV per atom and 20.2 Å³ per atom, and is listed with 10 atoms in its primitive cell. On its own mesh of k-points, that structure's gap is zero in r²SCAN.", "No lower state came from starting with parallel spins."]}, "run_times": {"relaxation_and_ground_state": ["The learned potential PET-MAD, first guess at the structure, which DFT may not use (5 atoms): 15 s on 4 vCPUs (AMD EPYC).", "Our DFT code, r²SCAN single point, 5 runs (5 atoms): from 5 s (400 k-points, light settings) to 13 s (5×5×5 k-mesh, spin-polarised) on 4 vCPUs, summing to 42 s.", "Our DFT code, r²SCAN relaxation, 2 runs (5 atoms, 5 steps): 17 s (400 k-points) and 36 s (864 k-points) on 4 vCPUs (Intel Xeon).", "Our DFT code, r²SCAN single point with band energies (5 atoms, 432 k-points, bands at 199 k-points): 12 s on 4 vCPUs (AMD EPYC).", "Our DFT code, r²SCAN single point with density of states (5 atoms, 243 k-points, 1,944-point k-mesh for the density of states): 13 s on 4 vCPUs (AMD EPYC).", "Our DFT code, r²SCAN+SOC single point with density of states (5 atoms, 243 k-points, 1,944-point k-mesh for the density of states): 11 s on 16 vCPUs (AMD EPYC).", "Together these used 12 vCPU-minutes."]}}